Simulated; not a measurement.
{"formula": "GePO3F", "space_group": "P2_1/c", "property": "electric field gradients and quadrupole couplings", "method": {"name": "r²SCAN+rVV10", "program": "dft", "known_error": "In our tests on 74 crystals, 83 quadrupole couplings of various elements lay typically 10% from the measured ones, and within 25% four times in five, though small ones can be far off."}, "notes": ["The gradients are for atoms at rest. Vzz is the tensor's principal value of largest size. A coupling is the size of eQVzz/h, for the isotope's tabulated quadrupole moment Q (Stone, IAEA, INDC(NDS)-0833, 2021). A site's number counts its element's sites in the structure's order.", "The remaining notes are on the crystal's structure and ground state.", "The gap in r²SCAN+rVV10 is typically 20 to 30% too narrow, by our tests."], "values": {"sites": {"Ge": {"Vzz_1e21_V_per_m2": -17.0, "asymmetry": 0.18, "isotope": "73Ge", "quadrupole_coupling_size_MHz": 80.4, "highest_NQR_line_MHz": 13.4}, "P": {"Vzz_1e21_V_per_m2": 5.61, "asymmetry": 0.08}, "O1": {"Vzz_1e21_V_per_m2": 11.1, "asymmetry": 0.3, "Vzz_axis": "towards a neighbouring P", "isotope": "17O", "quadrupole_coupling_size_MHz": 6.9, "highest_NQR_line_MHz": 2.03}, "O2": {"Vzz_1e21_V_per_m2": 10.2, "asymmetry": 0.46, "Vzz_axis": "at 15° to its shortest bond (to P)", "isotope": "17O", "quadrupole_coupling_size_MHz": 6.33, "highest_NQR_line_MHz": 1.83}, "O3": {"Vzz_1e21_V_per_m2": 10.1, "asymmetry": 0.42, "Vzz_axis": "at 16° to its shortest bond (to P)", "isotope": "17O", "quadrupole_coupling_size_MHz": 6.24, "highest_NQR_line_MHz": 1.81}, "F": {"Vzz_1e21_V_per_m2": 17.0, "asymmetry": 0.01}}}, "structure": {"cell": {"a": 4.5, "b": 12.411, "c": 6.158, "beta": 100.85}, "sites": [["Ge", "4e", -0.0003, 0.133, 0.2981], ["P", "4e", 0.4044, 0.6485, 0.8403], ["O", "4e", 0.2135, 0.7317, 0.6985], ["O", "4e", 0.2344, 0.5812, 0.9838], ["O", "4e", 0.2976, 0.1944, 0.5375], ["F", "4e", 0.4883, 0.5675, 0.6695]], "relaxed_in": "r²SCAN+rVV10", "starting_structure": "a guess, made by putting other elements into another crystal's structure, and relaxing or resizing it with learned potentials"}, "ground_state": {"method": "r²SCAN+rVV10", "program": "dft", "energy_above_hull_meV_per_atom": 0, "magnetic_order": "none"}, "notes_on_the_results": {"notes": ["By Löwdin's projections, O1's p orbital along the axis of Vzz holds 1.51 electrons, and the two across it 1.79 each on average; O2's p orbital along the axis of Vzz holds 1.51 electrons, and the two across it 1.78 each on average; O3's p orbital along the axis of Vzz holds 1.51 electrons, and the two across it 1.77 each on average. These counts move charge from anions to cations, so they compare only between sites with like neighbours, and to about 0.03 electron. In our tests such counts followed large changes of a gradient, but not always those of about 10%."]}, "run_times": {"this_property": ["r²SCAN+rVV10 single point with electric field gradients (24 atoms, 120 k-points): 18 s on 16 vCPUs (AMD EPYC).", "r²SCAN+rVV10 single point (24 atoms, 120 k-points): 23 s on 16 vCPUs (AMD EPYC).", "Together these used 11 vCPU-minutes."]}}